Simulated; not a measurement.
{"formula": "LiTl2MoF6", "space_group": "Fm-3m", "property": "relaxed structure and formation energy", "method": {"name": "r²SCAN+U (U = 2.7 eV on Mo)", "program": "our DFT code", "known_error": "On oxides and halides with a U in our tests, it missed measured formation enthalpies by 0.03 eV per atom and volumes by 1% on average. Its competing phases and elements may have used any of our builds. Put on one zero, their energies agreed within 0.13 meV per atom in nine of ten, but about one magnetic run in fifty ended in another state."}, "notes": ["A learned potential took the relaxation's first steps, and DFT finished it. No distortion of lower symmetry was looked for, except any that an order of spins or orbitals brings, so the crystal may be unstable against one.", "The values with spin–orbit coupling rest on a further run, with no atom moved and the spins started along c. All the others leave it out. In our tests on six compounds, our DFT code and VASP differed by 0.01 eV per atom on average in the coupling's effect on the formation energy.", "The hull is built from a list of measured and predicted phases of these elements, in the same method. Most of those were relaxed by a learned potential and then loosely by DFT, which in a few left the potential's cell as it was.", "The energies of the metals with a U, and of O₂, F₂ and Cl₂, each have a shift that is fitted to measured formation enthalpies.", "In our tests on fluorides of Cr and Co, the method favoured the metal's higher valence by about 0.2 eV per metal atom, which bears on the energy above the hull.", "The formation energy is relative to bcc Li, hcp Tl, Mo's fitted energy and F₂'s fitted energy.", "Our list of phases has no other structure of this formula, so none was compared.", "The gap in r²SCAN+U may be too narrow, but a U on Mo or W can also open a gap in a crystal that is really a metal.", "r²SCAN+U can choose the wrong magnetic order, or give one to a crystal that really has none."], "caution": "Some of these results are doubtful; see the notes after them.", "structure": {"cell": {"a": 8.361}, "sites": [["Li", "4a", 0, 0, 0], ["Tl", "8c", 0.25, 0.25, 0.25], ["Mo", "4b", 0.5, 0.5, 0.5], ["F", "24e", 0.2518, 0, 0]], "relaxed_in": "r²SCAN+U (U = 2.7 eV on Mo)", "before_relaxation": {"source": "a calculated one from the Alexandria database", "space_group": "Fm-3m", "cell": {"a": 8.538}, "sites": [["Li", "4a", 0, 0, 0], ["Tl", "8c", 0.25, 0.25, 0.25], ["Mo", "4b", 0.5, 0.5, 0.5], ["F", "24e", 0.2524, 0, 0]]}}, "values": {"formation_energy_eV_per_atom": -2.573, "energy_above_hull_meV_per_atom": 0, "band_gap_eV": 3.5, "gap_is_direct": true, "least_direct_gap_eV": 3.5, "density_g_per_cm3": 7.11, "volume_Å3_per_atom": 14.61, "magnetic_order": "ferromagnetic", "kind_of_order_is_decided_in_this_method": false, "net_moment_μB_per_formula_unit": 3.0, "formation_energy_with_spin_orbit_eV_per_atom": -2.532, "band_gap_with_spin_orbit_eV": 3.26, "dimensions_of_bonding": 3, "is_polar": false, "nearest_neighbours_Å": {"Mo–F": 2.07, "Li–F": 2.11, "Tl–F": 2.96}, "neighbours": {"Li": "6 F at 2.11 Å [LiF₆ octahedron]", "Tl": "12 F at 2.96 Å [TlF₁₂ cuboctahedron]", "Mo": "6 F at 2.07 Å [MoF₆ octahedron]", "F": "1 Mo at 2.07 Å, 1 Li at 2.11 Å and 4 Tl at 2.96 Å"}, "shortest_distances_of_other_pairs_Å": {"Li–Tl": 3.62, "Tl–Mo": 3.62}, "lowest_mixture_of_other_formulas": [{"formula": "Tl2MoF5", "space_group": "C2/c", "share_of_atoms": 0.8, "formation_energy_eV_per_atom": -2.404, "structure_is_from": "Alexandria"}, {"formula": "LiF", "space_group": "Fm-3m", "share_of_atoms": 0.2, "formation_energy_eV_per_atom": -3.182, "structure_is_from": "the Materials Project"}], "energy_above_that_mixture_meV_per_atom": -14}, "notes_on_the_results": {"notes": ["Another state ties with parallel spins, which are shown by convention.", "The lowest orders that were compared lie within 1 meV per magnetic atom of each other, so in this method the crystal would order only below about 10 K, if at all, unless other pairs of spins couple more strongly.", "Through its 6 F, Li shares faces with 8 Tl, and corners with 6 Mo. Through its 12 F, Tl shares faces with 4 Li, 6 Tl and 4 Mo, and corners with 12 Tl. Through its 6 F, Mo shares faces with 8 Tl, and corners with 6 Li.", "The relaxed crystal is itself among the listed phases, one from our own calculations.", "The magnetic order is undecided, since the lowest states are too close to rank with confidence.", "The gap depends on the order: in r²SCAN+U and on the same k-points, another state, with opposed spins and no net moment, has a gap that is 0.06 eV wider.", "Occupations of the d shells' natural orbitals, out of 1 for each spin, with U = 2.7 eV on Mo: Mo, majority 0.99 × 3, 0.23 × 2 and minority 0.20 × 2, 0.09 × 3.", "The band gap is direct, at X. Both edges of the gap belong to the majority spin."]}, "run_times": {"relaxation_and_ground_state": ["The learned potential PET-MAD, first guess at the structure, which DFT may not use (10 atoms): 11 s on 4 vCPUs (AMD EPYC).", "Our DFT code, r²SCAN+U single point, 4 runs (spin-polarised): from 8 s (10 atoms, 4×4×4 k-mesh) to 14 s (20 atoms, 32 k-points, light settings) on 4 vCPUs (AMD EPYC), summing to 43 s.", "Our DFT code, r²SCAN+U relaxation (10 atoms, 4×4×4 k-mesh, spin-polarised, 6 steps): 9 s on 4 vCPUs (AMD EPYC).", "Our DFT code, r²SCAN+U relaxation, 3 runs (spin-polarised, 2 steps): from 5 s (10 atoms, 7×7×7 k-mesh) to 14 s (20 atoms, 216 k-points) on 16 vCPUs (AMD EPYC), summing to 27 s.", "Our DFT code, r²SCAN+U single point (10 atoms, 4×4×4 k-mesh, light settings): 4 s on 4 vCPUs (AMD EPYC).", "Our DFT code, r²SCAN+U single point with band energies, 4 runs (10 atoms, spin-polarised): from 9 s (432 k-points, bands at 26 k-points) to 19 s (432 k-points, bands at 32 k-points) on 4 vCPUs (AMD EPYC), summing to 49 s.", "Our DFT code, r²SCAN+U+SOC single point with band energies (10 atoms, 4×4×4 k-mesh, bands at 8 k-points): 11 s on 4 vCPUs (AMD EPYC).", "Our DFT code, r²SCAN+U+SOC single point with band energies (10 atoms, 4×4×4 k-mesh, with a search for the band edges over many further k-points): 9 s on 16 vCPUs (AMD EPYC).", "Together these used 18 vCPU-minutes."]}}